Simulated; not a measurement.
{"material": "amorphous Lu₀.₉Hf₀.₁O₀.₉₄N₀.₄ on 4H-SiC", "family": "amorphous insulators on GaN and silicon carbide", "design": {"channel": "4H-SiC", "host": "Lu", "guest": "Hf", "share": 0.1, "nitrogen": 0.3}, "what": "one periodic stack of amorphous Lu₀.₉Hf₀.₁O₀.₉₄N₀.₄ and 4H-SiC(0001), with two interfaces", "formula": "Hf4Lu38C120H24N20O47Si120", "method": "Quenched from the melt with the learned potential PET-MAD, and partly relaxed in r²SCAN with the channel's inner planes held. The barriers use this stack's line-up, HSE06 edges for the channel, and dielectric-dependent PBE0 edges for the vibrating glass. The channel is two mirrored halves, whose backs are capped with hydrogen and face each other across a gap.", "check_against_measurements": {"summary": "Barriers for holes were compared with 18 photoemission values from three groups, mostly of simple oxides on GaN. A change of insulator within one group's values was 0.63 eV off, against 1.03 eV for predicting no change, but among the metal oxides alone it was hardly better than predicting no change. Barriers for electrons failed the same check (1.6 eV off, no better than no change), and oxynitrides, the interface's own dipole and the other properties are unchecked.", "properties": {"barrier for holes": {"bar": "missed, with an error in a change of 0.63 eV, where 0.5 was allowed and predicting no change gives 1.03", "least_change_taken_as_resolved": "0.65 eV"}}, "failed": {"barrier for electrons": "an error in a change of 1.63 eV, against a bar of 0.50 and 1.60 for predicting no change"}}, "known_limit": "Against 12 measured cases on GaN and SiC, ten of this method's conduction edges were within about 0.8 eV, as often high as low. MgO's was about 3 eV too low, and that of an oxide of Al and Ti 1.5 eV too high. So a change in the barrier for electrons between insulators was no better than predicting none.", "caveats": ["By our own rule, a cell is partly crystallised if its cations' strongest Bragg peak is over half a perfect crystal's. Glassy ones have 0.15 to 0.4 of it, and some lie between.", "The hybrid's gaps of these glasses can miss those of real films by about 2 eV either way. Silica's is 9.9 eV against a measured 8.9 (Afanas'ev and Stesmans, 2000), and MgO's barriers on GaN are 2.3 eV for holes and 0.1 for electrons, against a measured 1.2 and 2.8 (Supardan and colleagues, 2019)."], "quench_ps": 13.8, "partly_crystallised": false, "strongest_bragg_peak_of_the_cations": 0.231, "barriers_ev": {"electrons": -0.611, "holes": 1.213}, "r2scan_gap_at_one_k_point_ev": 1.577, "largest_force_left_ev_angstrom": 0.156, "structure_from_learned_potential": {"lattice_angstrom": [[9.228, 5.328, 0.0], [-9.228, 5.328, 0.0], [0.0, 0.0, 46.532]], "sites_fractional": [["Si", 0.9947, 0.5007, 0.5873], ["Si", 0.1723, 0.838, 0.5915], ["Si", 0.9942, 0.9998, 0.5895], ["Si", 0.1621, 0.3321, 0.5902], ["Si", 0.3266, 0.6622, 0.5905], ["Si", 0.3294, 0.1687, 0.5884], ["Si", 0.4986, 0.5026, 0.5885], ["Si", 0.6592, 0.8373, 0.5906], ["Si", 0.5024, 0.0118, 0.5881], ["Si", 0.6648, 0.3365, 0.5875], ["Si", 0.8279, 0.6704, 0.5902], ["Si", 0.8322, 0.1699, 0.5878], ["C", 0.1651, 0.6679, 0.5761], ["C", 0.3322, 0.004, 0.5752], ["C", 0.1615, 0.1667, 0.5757], ["C", 0.3301, 0.4993, 0.5763], ["C", 0.4926, 0.8346, 0.5767], ["C", 0.4972, 0.3355, 0.5751], ["C", 0.6639, 0.6713, 0.576], ["C", 0.8282, 0.9999, 0.5757], ["C", 0.6686, 0.1725, 0.5741], ["C", 0.8295, 0.5052, 0.575], ["C", 0.9996, 0.8339, 0.5772], ["C", 0.9994, 0.3351, 0.575], ["Si", 0.1671, 0.6675, 0.5353], ["Si", 0.3326, 0.0002, 0.5349], ["Si", 0.1655, 0.1666, 0.5351], ["Si", 0.3325, 0.5, 0.5352], ["Si", 0.4983, 0.8331, 0.5355], ["Si", 0.4994, 0.3336, 0.5347], ["Si", 0.6666, 0.6678, 0.5352], ["Si", 0.8322, 0.9995, 0.5351], ["Si", 0.667, 0.1675, 0.5342], ["Si", 0.8327, 0.5014, 0.5346], ["Si", 0.0001, 0.8331, 0.5357], ["Si", 0.0003, 0.3334, 0.5347], ["C", 0.1667, 0.5, 0.5214], ["C", 0.3333, 0.8333, 0.5214], ["C", 0.1667, 1.0, 0.5214], ["C", 0.3333, 0.3333, 0.5214], ["C", 0.5, 0.6667, 0.5214], ["C", 0.5, 0.1667, 0.5214], ["C", 0.6667, 0.5, 0.5214], ["C", 0.8333, 0.8333, 0.5214], ["C", 0.6667, 1.0, 0.5214], ["C", 0.8333, 0.3333, 0.5214], ["C", 0.0, 0.6667, 0.5214], ["C", 0.0, 0.1667, 0.5214], ["Si", 0.1667, 0.5, 0.4807], ["Si", 0.3333, 0.8333, 0.4807], ["Si", 0.1667, 1.0, 0.4807], ["Si", 0.3333, 0.3333, 0.4807], ["Si", 0.5, 0.6667, 0.4807], ["Si", 0.5, 0.1667, 0.4807], ["Si", 0.6667, 0.5, 0.4807], ["Si", 0.8333, 0.8333, 0.4807], ["Si", 0.6667, 1.0, 0.4807], ["Si", 0.8333, 0.3333, 0.4807], ["Si", 0.0, 0.6667, 0.4807], ["Si", 0.0, 0.1667, 0.4807], ["C", 0.1667, 0.6667, 0.4672], ["C", 0.3333, 0.0, 0.4672], ["C", 0.1667, 0.1667, 0.4672], ["C", 0.3333, 0.5, 0.4672], ["C", 0.5, 0.8333, 0.4672], ["C", 0.5, 0.3333, 0.4672], ["C", 0.6667, 0.6667, 0.4672], ["C", 0.8333, 0.0, 0.4672], ["C", 0.6667, 0.1667, 0.4672], ["C", 0.8333, 0.5, 0.4672], ["C", 0.0, 0.8333, 0.4672], ["C", 0.0, 0.3333, 0.4672], ["Si", 0.1667, 0.6667, 0.4266], ["Si", 0.3333, 0.0, 0.4266], ["Si", 0.1667, 0.1667, 0.4266], ["Si", 0.3333, 0.5, 0.4266], ["Si", 0.5, 0.8333, 0.4266], ["Si", 0.5, 0.3333, 0.4266], ["Si", 0.6667, 0.6667, 0.4266], ["Si", 0.8333, 0.0, 0.4266], ["Si", 0.6667, 0.1667, 0.4266], ["Si", 0.8333, 0.5, 0.4266], ["Si", 0.0, 0.8333, 0.4266], ["Si", 0.0, 0.3333, 0.4266], ["C", 1.0, 0.5, 0.4132], ["C", 0.1667, 0.8333, 0.4132], ["C", 0.0, 0.0, 0.4132], ["C", 0.1667, 0.3333, 0.4132], ["C", 0.3333, 0.6667, 0.4132], ["C", 0.3333, 0.1667, 0.4132], ["C", 0.5, 0.5, 0.4132], ["C", 0.6667, 0.8333, 0.4132], ["C", 0.5, 1.0, 0.4132], ["C", 0.6667, 0.3333, 0.4132], ["C", 0.8333, 0.6667, 0.4132], ["C", 0.8333, 0.1667, 0.4132], ["Si", 1.0, 0.5, 0.3725], ["Si", 0.1667, 0.8333, 0.3725], ["Si", 0.0, 0.0, 0.3725], ["Si", 0.1667, 0.3333, 0.3725], ["Si", 0.3333, 0.6667, 0.3725], ["Si", 0.3333, 0.1667, 0.3725], ["Si", 0.5, 0.5, 0.3725], ["Si", 0.6667, 0.8333, 0.3725], ["Si", 0.5, 1.0, 0.3725], ["Si", 0.6667, 0.3333, 0.3725], ["Si", 0.8333, 0.6667, 0.3725], ["Si", 0.8333, 0.1667, 0.3725], ["C", 0.1667, 0.6667, 0.3589], ["C", 0.3333, 0.0, 0.3589], ["C", 0.1667, 0.1667, 0.3589], ["C", 0.3333, 0.5, 0.3589], ["C", 0.5, 0.8333, 0.3589], ["C", 0.5, 0.3333, 0.3589], ["C", 0.6667, 0.6667, 0.3589], ["C", 0.8333, 0.0, 0.3589], ["C", 0.6667, 0.1667, 0.3589], ["C", 0.8333, 0.5, 0.3589], ["C", 0.0, 0.8333, 0.3589], ["C", 0.0, 0.3333, 0.3589], ["H", 0.1667, 0.6667, 0.3359], ["H", 0.3333, 0.0, 0.3359], ["H", 0.1667, 0.1667, 0.3359], ["H", 0.3333, 0.5, 0.3359], ["H", 0.5, 0.8333, 0.3359], ["H", 0.5, 0.3333, 0.3359], ["H", 0.6667, 0.6667, 0.3359], ["H", 0.8333, 0.0, 0.3359], ["H", 0.6667, 0.1667, 0.3359], ["H", 0.8333, 0.5, 0.3359], ["H", 0.0, 0.8333, 0.3359], ["H", 0.0, 0.3333, 0.3359], ["Si", 0.002, 0.5023, 0.9998], ["Si", 0.1656, 0.835, 0.9985], ["Si", 0.9944, 0.9989, 0.0029], ["Si", 0.1646, 0.334, 0.0021], ["Si", 0.3312, 0.6676, 0.0006], ["Si", 0.3264, 0.162, 0.9996], ["Si", 0.4914, 0.4982, 0.9982], ["Si", 0.6622, 0.8313, 0.0017], ["Si", 0.4971, 0.9982, 0.0002], ["Si", 0.6614, 0.3329, 0.9982], ["Si", 0.8343, 0.6688, 0.9996], ["Si", 0.8293, 0.1674, 0.9984], ["C", 0.1654, 0.6684, 0.0135], ["C", 0.3315, 0.9992, 0.0135], ["C", 0.1632, 0.1659, 0.0144], ["C", 0.3306, 0.5012, 0.0141], ["C", 0.4971, 0.8326, 0.0144], ["C", 0.4957, 0.3327, 0.0123], ["C", 0.6639, 0.6635, 0.0129], ["C", 0.8281, 0.0011, 0.0141], ["C", 0.664, 0.1679, 0.0126], ["C", 0.8313, 0.4995, 0.0121], ["C", 0.9985, 0.8329, 0.014], ["C", 0.9962, 0.3326, 0.0135], ["Si", 0.1665, 0.6671, 0.054], ["Si", 0.3331, 0.9998, 0.0539], ["Si", 0.1666, 0.1666, 0.0546], ["Si", 0.3333, 0.5005, 0.0543], ["Si", 0.4992, 0.8332, 0.0545], ["Si", 0.4996, 0.3333, 0.0534], ["Si", 0.6661, 0.6655, 0.0538], ["Si", 0.8322, 0.0007, 0.0544], ["Si", 0.6663, 0.1672, 0.0536], ["Si", 0.8327, 0.4998, 0.0535], ["Si", 0.9999, 0.8327, 0.0543], ["Si", 0.9989, 0.3331, 0.0541], ["C", 0.1667, 0.5, 0.0675], ["C", 0.3333, 0.8333, 0.0675], ["C", 0.1667, 1.0, 0.0675], ["C", 0.3333, 0.3333, 0.0675], ["C", 0.5, 0.6667, 0.0675], ["C", 0.5, 0.1667, 0.0675], ["C", 0.6667, 0.5, 0.0675], ["C", 0.8333, 0.8333, 0.0675], ["C", 0.6667, 1.0, 0.0675], ["C", 0.8333, 0.3333, 0.0675], ["C", 0.0, 0.6667, 0.0675], ["C", 0.0, 0.1667, 0.0675], ["Si", 0.1667, 0.5, 0.1082], ["Si", 0.3333, 0.8333, 0.1082], ["Si", 0.1667, 1.0, 0.1082], ["Si", 0.3333, 0.3333, 0.1082], ["Si", 0.5, 0.6667, 0.1082], ["Si", 0.5, 0.1667, 0.1082], ["Si", 0.6667, 0.5, 0.1082], ["Si", 0.8333, 0.8333, 0.1082], ["Si", 0.6667, 1.0, 0.1082], ["Si", 0.8333, 0.3333, 0.1082], ["Si", 0.0, 0.6667, 0.1082], ["Si", 0.0, 0.1667, 0.1082], ["C", 0.1667, 0.6667, 0.1218], ["C", 0.3333, 0.0, 0.1218], ["C", 0.1667, 0.1667, 0.1218], ["C", 0.3333, 0.5, 0.1218], ["C", 0.5, 0.8333, 0.1218], ["C", 0.5, 0.3333, 0.1218], ["C", 0.6667, 0.6667, 0.1218], ["C", 0.8333, 0.0, 0.1218], ["C", 0.6667, 0.1667, 0.1218], ["C", 0.8333, 0.5, 0.1218], ["C", 0.0, 0.8333, 0.1218], ["C", 0.0, 0.3333, 0.1218], ["Si", 0.1667, 0.6667, 0.1623], ["Si", 0.3333, 0.0, 0.1623], ["Si", 0.1667, 0.1667, 0.1623], ["Si", 0.3333, 0.5, 0.1623], ["Si", 0.5, 0.8333, 0.1623], ["Si", 0.5, 0.3333, 0.1623], ["Si", 0.6667, 0.6667, 0.1623], ["Si", 0.8333, 0.0, 0.1623], ["Si", 0.6667, 0.1667, 0.1623], ["Si", 0.8333, 0.5, 0.1623], ["Si", 0.0, 0.8333, 0.1623], ["Si", 0.0, 0.3333, 0.1623], ["C", 1.0, 0.5, 0.1757], ["C", 0.1667, 0.8333, 0.1757], ["C", 0.0, 0.0, 0.1757], ["C", 0.1667, 0.3333, 0.1757], ["C", 0.3333, 0.6667, 0.1757], ["C", 0.3333, 0.1667, 0.1757], ["C", 0.5, 0.5, 0.1757], ["C", 0.6667, 0.8333, 0.1757], ["C", 0.5, 1.0, 0.1757], ["C", 0.6667, 0.3333, 0.1757], ["C", 0.8333, 0.6667, 0.1757], ["C", 0.8333, 0.1667, 0.1757], ["Si", 1.0, 0.5, 0.2164], ["Si", 0.1667, 0.8333, 0.2164], ["Si", 0.0, 0.0, 0.2164], ["Si", 0.1667, 0.3333, 0.2164], ["Si", 0.3333, 0.6667, 0.2164], ["Si", 0.3333, 0.1667, 0.2164], ["Si", 0.5, 0.5, 0.2164], ["Si", 0.6667, 0.8333, 0.2164], ["Si", 0.5, 1.0, 0.2164], ["Si", 0.6667, 0.3333, 0.2164], ["Si", 0.8333, 0.6667, 0.2164], ["Si", 0.8333, 0.1667, 0.2164], ["C", 0.1667, 0.6667, 0.23], ["C", 0.3333, 0.0, 0.23], ["C", 0.1667, 0.1667, 0.23], ["C", 0.3333, 0.5, 0.23], ["C", 0.5, 0.8333, 0.23], ["C", 0.5, 0.3333, 0.23], ["C", 0.6667, 0.6667, 0.23], ["C", 0.8333, 0.0, 0.23], ["C", 0.6667, 0.1667, 0.23], ["C", 0.8333, 0.5, 0.23], ["C", 0.0, 0.8333, 0.23], ["C", 0.0, 0.3333, 0.23], ["H", 0.1667, 0.6667, 0.253], ["H", 0.3333, 0.0, 0.253], ["H", 0.1667, 0.1667, 0.253], ["H", 0.3333, 0.5, 0.253], ["H", 0.5, 0.8333, 0.253], ["H", 0.5, 0.3333, 0.253], ["H", 0.6667, 0.6667, 0.253], ["H", 0.8333, 0.0, 0.253], ["H", 0.6667, 0.1667, 0.253], ["H", 0.8333, 0.5, 0.253], ["H", 0.0, 0.8333, 0.253], ["H", 0.0, 0.3333, 0.253], ["O", 0.0093, 0.5015, 0.9646], ["Lu", 0.1608, 0.03, 0.6541], ["O", 0.6559, 0.8259, 0.9666], ["N", 0.0118, 0.3296, 0.9069], ["O", 0.5041, 0.9544, 0.907], ["O", 0.8026, 0.7053, 0.7342], ["O", 0.3315, 0.6709, 0.965], ["Lu", 0.8342, 0.5831, 0.8248], ["Hf", 0.0974, 0.502, 0.8737], ["O", 0.664, 0.3385, 0.6227], ["Lu", 0.4174, 0.8231, 0.871], ["Lu", 0.2366, 0.8903, 0.7083], ["Lu", 0.7085, 0.7876, 0.7647], ["O", 0.165, 0.3359, 0.9666], ["O", 0.9649, 0.7766, 0.7991], ["N", 0.0413, 0.5969, 0.8401], ["O", 0.7923, 0.3796, 0.8064], ["O", 0.8327, 0.4796, 0.7399], ["O", 0.0612, 0.4353, 0.7637], ["O", 0.3283, 0.1764, 0.6235], ["O", 0.346, 0.5418, 0.7941], ["Lu", 0.9316, 0.9087, 0.7083], ["O", 0.1045, 0.9258, 0.7401], ["Lu", 0.5672, 0.1807, 0.7024], ["N", 0.4747, 0.4983, 0.9613], ["O", 0.7193, 0.8426, 0.81], ["N", 0.3512, 0.1437, 0.6875], ["Lu", 0.246, 0.3231, 0.8102], ["Lu", 0.4068, 0.8626, 0.6467], ["Lu", 0.8374, 0.0297, 0.6544], ["Lu", 0.5067, 0.9703, 0.7825], ["N", 0.438, 0.3766, 0.8373], ["Lu", 0.2106, 0.4702, 0.659], ["N", 0.8278, 0.1692, 0.9605], ["N", 0.8346, 0.999, 0.742], ["O", 0.7429, 0.1408, 0.684], ["N", 0.139, 0.3804, 0.8461], ["Lu", 0.0181, 0.1719, 0.9407], ["Lu", 0.0013, 0.4619, 0.7172], ["Lu", 0.9623, 0.9891, 0.8114], ["Lu", 0.2647, 0.0663, 0.7699], ["N", 0.1915, 0.8434, 0.6285], ["N", 0.6458, 0.838, 0.6277], ["O", 0.3138, 0.1554, 0.965], ["N", 0.2722, 0.8369, 0.7772], ["O", 0.7261, 0.8422, 0.911], ["O", 0.7209, 0.6396, 0.8539], ["Lu", 0.9884, 0.7067, 0.7558], ["Lu", 0.291, 0.6495, 0.7603], ["O", 0.0305, 0.0942, 0.6809], ["O", 0.233, 0.2397, 0.7561], ["Lu", 0.263, 0.4972, 0.9339], ["O", 0.6597, 0.3335, 0.9621], ["O", 0.3187, 0.6485, 0.6272], ["O", 0.3143, 0.3592, 0.9062], ["Lu", 0.542, 0.6102, 0.8172], ["Lu", 0.6663, 0.6595, 0.94], ["Hf", 0.6447, 0.9464, 0.7177], ["Lu", 0.6618, 0.9766, 0.9373], ["O", 0.6705, 0.5602, 0.7888], ["O", 0.8164, 0.6725, 0.627], ["O", 0.9785, 0.4932, 0.6219], ["O", 0.9828, 0.9968, 0.9678], ["Lu", 0.4228, 0.1615, 0.8308], ["N", 0.2031, 0.0709, 0.814], ["Lu", 0.1057, 0.2079, 0.8777], ["Lu", 0.8533, 0.3605, 0.9383], ["O", 0.844, 0.6841, 0.9636], ["N", 0.1671, 0.8408, 0.9622], ["N", 0.2549, 0.654, 0.9006], ["N", 0.7182, 0.8332, 0.6856], ["O", 0.1588, 0.3321, 0.6256], ["Lu", 0.0021, 0.6733, 0.6498], ["O", 0.8345, 0.1761, 0.6231], ["O", 0.0659, 0.0494, 0.9113], ["N", 0.4068, 0.948, 0.8355], ["Lu", 0.3237, 0.8273, 0.9377], ["N", 0.5233, 0.8006, 0.7504], ["Lu", 0.8181, 0.3264, 0.651], ["O", 0.6219, 0.4866, 0.9104], ["Lu", 0.1832, 0.8244, 0.8198], ["O", 0.0316, 0.4959, 0.6725], ["O", 0.1537, 0.3771, 0.7094], ["O", 0.1444, 0.6741, 0.7278], ["Lu", 0.6593, 0.3679, 0.7707], ["O", 0.5144, 0.7001, 0.8593], ["Lu", 0.3214, 0.3092, 0.7114], ["Lu", 0.4604, 0.3185, 0.9384], ["O", 0.9857, 0.9997, 0.6246], ["O", 0.5057, 0.5063, 0.6242], ["Lu", 0.0264, 0.2187, 0.7503], ["O", 0.5296, 0.3521, 0.7323], ["N", 0.0538, 0.8288, 0.6827], ["O", 0.5184, 0.0386, 0.6226], ["O", 0.4999, 0.9838, 0.965], ["Hf", 0.6679, 0.522, 0.7087], ["Lu", 0.9994, 0.3988, 0.8089], ["Lu", 0.4977, 0.3316, 0.6507], ["O", 0.4483, 0.9215, 0.6918], ["Hf", 0.6492, 0.686, 0.6517], ["O", 0.4839, 0.1661, 0.7874], ["Lu", 0.7474, 0.8389, 0.8661], ["Lu", 0.4917, 0.4926, 0.8766], ["N", 0.4901, 0.4982, 0.6829], ["Lu", 0.0205, 0.8722, 0.9394], ["N", 0.7032, 0.4013, 0.6807], ["O", 0.0084, 0.1989, 0.7962], ["O", 0.5999, 0.0975, 0.7415], ["O", 0.9403, 0.0258, 0.8541]]}, "structure_after_r2scan": {"lattice_angstrom": [[9.228, 5.328, 0.0], [-9.228, 5.328, 0.0], [0.0, 0.0, 46.532]], "sites_fractional": [["Si", 0.9979, 0.4988, 0.5867], ["Si", 0.1733, 0.8362, 0.5903], ["Si", 0.0003, 0.9985, 0.5891], ["Si", 0.1643, 0.3308, 0.5896], ["Si", 0.329, 0.661, 0.5902], ["Si", 0.3338, 0.169, 0.5882], ["Si", 0.5013, 0.5003, 0.5892], ["Si", 0.6636, 0.8351, 0.5909], ["Si", 0.5028, 0.0102, 0.5882], ["Si", 0.6701, 0.3342, 0.5875], ["Si", 0.8335, 0.6684, 0.5896], ["Si", 0.8345, 0.1661, 0.5879], ["C", 0.1677, 0.6658, 0.5756], ["C", 0.3347, 0.0039, 0.5749], ["C", 0.1657, 0.1664, 0.5756], ["C", 0.3334, 0.4984, 0.5764], ["C", 0.4961, 0.8337, 0.5772], ["C", 0.502, 0.3351, 0.5754], ["C", 0.6668, 0.6691, 0.5766], ["C", 0.8322, 0.9978, 0.5759], ["C", 0.6706, 0.1693, 0.5742], ["C", 0.8327, 0.5032, 0.5747], ["C", 0.0015, 0.8325, 0.5763], ["C", 0.0006, 0.3327, 0.5748], ["Si", 0.1674, 0.6669, 0.5351], ["Si", 0.3332, 0.0004, 0.5348], ["Si", 0.1662, 0.1664, 0.535], ["Si", 0.333, 0.4996, 0.5353], ["Si", 0.4988, 0.833, 0.5356], ["Si", 0.5003, 0.3337, 0.5348], ["Si", 0.667, 0.6673, 0.5353], ["Si", 0.8328, 0.999, 0.5351], ["Si", 0.6674, 0.1671, 0.5343], ["Si", 0.833, 0.501, 0.5345], ["Si", 0.0004, 0.8328, 0.5354], ["Si", 0.0003, 0.3328, 0.5346], ["C", 0.1667, 0.5, 0.5214], ["C", 0.3333, 0.8333, 0.5214], ["C", 0.1667, 1.0, 0.5214], ["C", 0.3333, 0.3333, 0.5214], ["C", 0.5, 0.6667, 0.5214], ["C", 0.5, 0.1667, 0.5214], ["C", 0.6667, 0.5, 0.5214], ["C", 0.8333, 0.8333, 0.5214], ["C", 0.6667, 1.0, 0.5214], ["C", 0.8333, 0.3333, 0.5214], ["C", 0.0, 0.6667, 0.5214], ["C", 0.0, 0.1667, 0.5214], ["Si", 0.1667, 0.5, 0.4807], ["Si", 0.3333, 0.8333, 0.4807], ["Si", 0.1667, 1.0, 0.4807], ["Si", 0.3333, 0.3333, 0.4807], ["Si", 0.5, 0.6667, 0.4807], ["Si", 0.5, 0.1667, 0.4807], ["Si", 0.6667, 0.5, 0.4807], ["Si", 0.8333, 0.8333, 0.4807], ["Si", 0.6667, 1.0, 0.4807], ["Si", 0.8333, 0.3333, 0.4807], ["Si", 0.0, 0.6667, 0.4807], ["Si", 0.0, 0.1667, 0.4807], ["C", 0.1667, 0.6667, 0.4672], ["C", 0.3333, 0.0, 0.4672], ["C", 0.1667, 0.1667, 0.4672], ["C", 0.3333, 0.5, 0.4672], ["C", 0.5, 0.8333, 0.4672], ["C", 0.5, 0.3333, 0.4672], ["C", 0.6667, 0.6667, 0.4672], ["C", 0.8333, 0.0, 0.4672], ["C", 0.6667, 0.1667, 0.4672], ["C", 0.8333, 0.5, 0.4672], ["C", 0.0, 0.8333, 0.4672], ["C", 0.0, 0.3333, 0.4672], ["Si", 0.1667, 0.6667, 0.4266], ["Si", 0.3333, 0.0, 0.4266], ["Si", 0.1667, 0.1667, 0.4266], ["Si", 0.3333, 0.5, 0.4266], ["Si", 0.5, 0.8333, 0.4266], ["Si", 0.5, 0.3333, 0.4266], ["Si", 0.6667, 0.6667, 0.4266], ["Si", 0.8333, 0.0, 0.4266], ["Si", 0.6667, 0.1667, 0.4266], ["Si", 0.8333, 0.5, 0.4266], ["Si", 0.0, 0.8333, 0.4266], ["Si", 0.0, 0.3333, 0.4266], ["C", 1.0, 0.5, 0.4132], ["C", 0.1667, 0.8333, 0.4132], ["C", 0.0, 0.0, 0.4132], ["C", 0.1667, 0.3333, 0.4132], ["C", 0.3333, 0.6667, 0.4132], ["C", 0.3333, 0.1667, 0.4132], ["C", 0.5, 0.5, 0.4132], ["C", 0.6667, 0.8333, 0.4132], ["C", 0.5, 1.0, 0.4132], ["C", 0.6667, 0.3333, 0.4132], ["C", 0.8333, 0.6667, 0.4132], ["C", 0.8333, 0.1667, 0.4132], ["Si", 1.0, 0.5, 0.3725], ["Si", 0.1667, 0.8333, 0.3725], ["Si", 0.0, 0.0, 0.3725], ["Si", 0.1667, 0.3333, 0.3725], ["Si", 0.3333, 0.6667, 0.3725], ["Si", 0.3333, 0.1667, 0.3725], ["Si", 0.5, 0.5, 0.3725], ["Si", 0.6667, 0.8333, 0.3725], ["Si", 0.5, 1.0, 0.3725], ["Si", 0.6667, 0.3333, 0.3725], ["Si", 0.8333, 0.6667, 0.3725], ["Si", 0.8333, 0.1667, 0.3725], ["C", 0.1667, 0.6667, 0.3589], ["C", 0.3333, 0.0, 0.3589], ["C", 0.1667, 0.1667, 0.3589], ["C", 0.3333, 0.5, 0.3589], ["C", 0.5, 0.8333, 0.3589], ["C", 0.5, 0.3333, 0.3589], ["C", 0.6667, 0.6667, 0.3589], ["C", 0.8333, 0.0, 0.3589], ["C", 0.6667, 0.1667, 0.3589], ["C", 0.8333, 0.5, 0.3589], ["C", 0.0, 0.8333, 0.3589], ["C", 0.0, 0.3333, 0.3589], ["H", 0.1667, 0.6667, 0.3359], ["H", 0.3333, 0.0, 0.3359], ["H", 0.1667, 0.1667, 0.3359], ["H", 0.3333, 0.5, 0.3359], ["H", 0.5, 0.8333, 0.3359], ["H", 0.5, 0.3333, 0.3359], ["H", 0.6667, 0.6667, 0.3359], ["H", 0.8333, 0.0, 0.3359], ["H", 0.6667, 0.1667, 0.3359], ["H", 0.8333, 0.5, 0.3359], ["H", 0.0, 0.8333, 0.3359], ["H", 0.0, 0.3333, 0.3359], ["Si", 0.0021, 0.5011, 0.9998], ["Si", 0.1687, 0.8339, 0.9982], ["Si", 0.9962, 0.9979, 0.0029], ["Si", 0.1667, 0.3337, 0.0019], ["Si", 0.3324, 0.6656, 0.0006], ["Si", 0.3287, 0.1619, 0.9996], ["Si", 0.4947, 0.4978, 0.998], ["Si", 0.6639, 0.8298, 0.0015], ["Si", 0.4993, 0.9969, 0.0001], ["Si", 0.6649, 0.3316, 0.999], ["Si", 0.8365, 0.6682, 0.0001], ["Si", 0.8316, 0.1667, 0.9983], ["C", 0.1667, 0.667, 0.0132], ["C", 0.3338, 0.9988, 0.0132], ["C", 0.1649, 0.1656, 0.0142], ["C", 0.333, 0.5002, 0.0138], ["C", 0.4985, 0.8311, 0.0141], ["C", 0.498, 0.3322, 0.0122], ["C", 0.6657, 0.6631, 0.0129], ["C", 0.8295, 0.9998, 0.0138], ["C", 0.6657, 0.1661, 0.0126], ["C", 0.8329, 0.4992, 0.0125], ["C", 0.0013, 0.8327, 0.0138], ["C", 0.9982, 0.3322, 0.0133], ["Si", 0.1667, 0.6669, 0.0538], ["Si", 0.3334, 0.9996, 0.0538], ["Si", 0.1667, 0.1665, 0.0545], ["Si", 0.3337, 0.5003, 0.0542], ["Si", 0.4994, 0.8328, 0.0543], ["Si", 0.4998, 0.3333, 0.0534], ["Si", 0.6662, 0.6653, 0.0538], ["Si", 0.8323, 0.0005, 0.0543], ["Si", 0.6665, 0.1666, 0.0536], ["Si", 0.8331, 0.4998, 0.0537], ["Si", 0.0006, 0.8328, 0.0543], ["Si", 0.9991, 0.3328, 0.054], ["C", 0.1667, 0.5, 0.0675], ["C", 0.3333, 0.8333, 0.0675], ["C", 0.1667, 1.0, 0.0675], ["C", 0.3333, 0.3333, 0.0675], ["C", 0.5, 0.6667, 0.0675], ["C", 0.5, 0.1667, 0.0675], ["C", 0.6667, 0.5, 0.0675], ["C", 0.8333, 0.8333, 0.0675], ["C", 0.6667, 1.0, 0.0675], ["C", 0.8333, 0.3333, 0.0675], ["C", 0.0, 0.6667, 0.0675], ["C", 0.0, 0.1667, 0.0675], ["Si", 0.1667, 0.5, 0.1082], ["Si", 0.3333, 0.8333, 0.1082], ["Si", 0.1667, 1.0, 0.1082], ["Si", 0.3333, 0.3333, 0.1082], ["Si", 0.5, 0.6667, 0.1082], ["Si", 0.5, 0.1667, 0.1082], ["Si", 0.6667, 0.5, 0.1082], ["Si", 0.8333, 0.8333, 0.1082], ["Si", 0.6667, 1.0, 0.1082], ["Si", 0.8333, 0.3333, 0.1082], ["Si", 0.0, 0.6667, 0.1082], ["Si", 0.0, 0.1667, 0.1082], ["C", 0.1667, 0.6667, 0.1218], ["C", 0.3333, 0.0, 0.1218], ["C", 0.1667, 0.1667, 0.1218], ["C", 0.3333, 0.5, 0.1218], ["C", 0.5, 0.8333, 0.1218], ["C", 0.5, 0.3333, 0.1218], ["C", 0.6667, 0.6667, 0.1218], ["C", 0.8333, 0.0, 0.1218], ["C", 0.6667, 0.1667, 0.1218], ["C", 0.8333, 0.5, 0.1218], ["C", 0.0, 0.8333, 0.1218], ["C", 0.0, 0.3333, 0.1218], ["Si", 0.1667, 0.6667, 0.1623], ["Si", 0.3333, 0.0, 0.1623], ["Si", 0.1667, 0.1667, 0.1623], ["Si", 0.3333, 0.5, 0.1623], ["Si", 0.5, 0.8333, 0.1623], ["Si", 0.5, 0.3333, 0.1623], ["Si", 0.6667, 0.6667, 0.1623], ["Si", 0.8333, 0.0, 0.1623], ["Si", 0.6667, 0.1667, 0.1623], ["Si", 0.8333, 0.5, 0.1623], ["Si", 0.0, 0.8333, 0.1623], ["Si", 0.0, 0.3333, 0.1623], ["C", 1.0, 0.5, 0.1757], ["C", 0.1667, 0.8333, 0.1757], ["C", 0.0, 0.0, 0.1757], ["C", 0.1667, 0.3333, 0.1757], ["C", 0.3333, 0.6667, 0.1757], ["C", 0.3333, 0.1667, 0.1757], ["C", 0.5, 0.5, 0.1757], ["C", 0.6667, 0.8333, 0.1757], ["C", 0.5, 1.0, 0.1757], ["C", 0.6667, 0.3333, 0.1757], ["C", 0.8333, 0.6667, 0.1757], ["C", 0.8333, 0.1667, 0.1757], ["Si", 1.0, 0.5, 0.2164], ["Si", 0.1667, 0.8333, 0.2164], ["Si", 0.0, 0.0, 0.2164], ["Si", 0.1667, 0.3333, 0.2164], ["Si", 0.3333, 0.6667, 0.2164], ["Si", 0.3333, 0.1667, 0.2164], ["Si", 0.5, 0.5, 0.2164], ["Si", 0.6667, 0.8333, 0.2164], ["Si", 0.5, 1.0, 0.2164], ["Si", 0.6667, 0.3333, 0.2164], ["Si", 0.8333, 0.6667, 0.2164], ["Si", 0.8333, 0.1667, 0.2164], ["C", 0.1667, 0.6667, 0.23], ["C", 0.3333, 0.0, 0.23], ["C", 0.1667, 0.1667, 0.23], ["C", 0.3333, 0.5, 0.23], ["C", 0.5, 0.8333, 0.23], ["C", 0.5, 0.3333, 0.23], ["C", 0.6667, 0.6667, 0.23], ["C", 0.8333, 0.0, 0.23], ["C", 0.6667, 0.1667, 0.23], ["C", 0.8333, 0.5, 0.23], ["C", 0.0, 0.8333, 0.23], ["C", 0.0, 0.3333, 0.23], ["H", 0.1667, 0.6667, 0.253], ["H", 0.3333, 0.0, 0.253], ["H", 0.1667, 0.1667, 0.253], ["H", 0.3333, 0.5, 0.253], ["H", 0.5, 0.8333, 0.253], ["H", 0.5, 0.3333, 0.253], ["H", 0.6667, 0.6667, 0.253], ["H", 0.8333, 0.0, 0.253], ["H", 0.6667, 0.1667, 0.253], ["H", 0.8333, 0.5, 0.253], ["H", 0.0, 0.8333, 0.253], ["H", 0.0, 0.3333, 0.253], ["O", 0.0038, 0.4996, 0.9645], ["Lu", 0.1824, 0.0205, 0.6525], ["O", 0.6593, 0.8215, 0.9661], ["N", 0.0345, 0.3295, 0.9058], ["O", 0.514, 0.9601, 0.9069], ["O", 0.8378, 0.6989, 0.734], ["O", 0.3335, 0.6653, 0.9647], ["Lu", 0.8666, 0.5788, 0.8253], ["Hf", 0.1295, 0.4989, 0.8733], ["O", 0.6785, 0.3351, 0.6228], ["Lu", 0.4549, 0.8187, 0.8719], ["Lu", 0.2694, 0.8856, 0.7069], ["Lu", 0.7529, 0.7863, 0.7655], ["O", 0.1705, 0.3378, 0.9664], ["O", 0.0012, 0.7707, 0.7989], ["N", 0.0738, 0.5915, 0.8393], ["O", 0.8232, 0.3724, 0.8075], ["O", 0.8652, 0.471, 0.7405], ["O", 0.0895, 0.4309, 0.7643], ["O", 0.3394, 0.1819, 0.6235], ["O", 0.3741, 0.5264, 0.7929], ["Lu", 0.9647, 0.9041, 0.7083], ["O", 0.141, 0.9182, 0.7401], ["Lu", 0.5991, 0.1774, 0.703], ["N", 0.4832, 0.4963, 0.9606], ["O", 0.758, 0.8358, 0.8117], ["N", 0.3817, 0.1362, 0.6868], ["Lu", 0.2787, 0.3129, 0.811], ["Lu", 0.4673, 0.8605, 0.6465], ["Lu", 0.8651, 0.0305, 0.655], ["Lu", 0.5366, 0.9539, 0.7836], ["N", 0.4807, 0.3737, 0.8361], ["Lu", 0.2437, 0.4679, 0.6576], ["N", 0.8328, 0.1707, 0.9601], ["N", 0.8697, 0.9949, 0.7423], ["O", 0.7716, 0.1375, 0.6842], ["N", 0.1732, 0.3763, 0.8464], ["Lu", 0.0238, 0.1729, 0.9409], ["Lu", 0.0298, 0.4534, 0.7158], ["Lu", 0.0016, 0.9835, 0.8117], ["Lu", 0.3051, 0.0616, 0.7692], ["N", 0.1859, 0.842, 0.6265], ["N", 0.6546, 0.8356, 0.6287], ["O", 0.3184, 0.1579, 0.9649], ["N", 0.3041, 0.8205, 0.7769], ["O", 0.731, 0.8399, 0.9093], ["O", 0.7678, 0.6359, 0.8578], ["Lu", 0.027, 0.6986, 0.7555], ["Lu", 0.3222, 0.636, 0.7584], ["O", 0.0592, 0.0902, 0.6808], ["O", 0.2645, 0.2293, 0.7565], ["Lu", 0.2893, 0.4943, 0.9342], ["O", 0.6672, 0.3311, 0.963], ["O", 0.3279, 0.6487, 0.6271], ["O", 0.3458, 0.356, 0.9049], ["Lu", 0.5689, 0.6029, 0.8156], ["Lu", 0.676, 0.6595, 0.9395], ["Hf", 0.6739, 0.9371, 0.7184], ["Lu", 0.6681, 0.9762, 0.9376], ["O", 0.7067, 0.5568, 0.7889], ["O", 0.8271, 0.6683, 0.6268], ["O", 0.9834, 0.4913, 0.6212], ["O", 0.9856, 0.9947, 0.9677], ["Lu", 0.4637, 0.1541, 0.8308], ["N", 0.2437, 0.0641, 0.8137], ["Lu", 0.1347, 0.2071, 0.8789], ["Lu", 0.8557, 0.3615, 0.9377], ["O", 0.8481, 0.6838, 0.9641], ["N", 0.1732, 0.838, 0.9616], ["N", 0.2859, 0.6516, 0.9], ["N", 0.7479, 0.8288, 0.6853], ["O", 0.1603, 0.3289, 0.6249], ["Lu", 0.022, 0.6703, 0.6493], ["O", 0.837, 0.1643, 0.6232], ["O", 0.0816, 0.0501, 0.9125], ["N", 0.4448, 0.9364, 0.8343], ["Lu", 0.3303, 0.8223, 0.9375], ["N", 0.5615, 0.79, 0.7519], ["Lu", 0.8408, 0.3259, 0.6505], ["O", 0.6539, 0.4807, 0.9122], ["Lu", 0.2189, 0.8166, 0.8192], ["O", 0.063, 0.4889, 0.6713], ["O", 0.1828, 0.3707, 0.7121], ["O", 0.1791, 0.6659, 0.7264], ["Lu", 0.694, 0.3639, 0.7711], ["O", 0.547, 0.6888, 0.8582], ["Lu", 0.3485, 0.2997, 0.7114], ["Lu", 0.4761, 0.3145, 0.9389], ["O", 0.0008, 0.9983, 0.6244], ["O", 0.5095, 0.5024, 0.6253], ["Lu", 0.0609, 0.2153, 0.7509], ["O", 0.5589, 0.3458, 0.7326], ["N", 0.0826, 0.8227, 0.6832], ["O", 0.5158, 0.0339, 0.6229], ["O", 0.5033, 0.9804, 0.9648], ["Hf", 0.6928, 0.5179, 0.7088], ["Lu", 0.0305, 0.3922, 0.8092], ["Lu", 0.5157, 0.3245, 0.6507], ["O", 0.4822, 0.9069, 0.6919], ["Hf", 0.6691, 0.6819, 0.6514], ["O", 0.5221, 0.156, 0.7876], ["Lu", 0.7813, 0.8331, 0.865], ["Lu", 0.5319, 0.4874, 0.8761], ["N", 0.5146, 0.4942, 0.6837], ["Lu", 0.0261, 0.8706, 0.9399], ["N", 0.7292, 0.3978, 0.6812], ["O", 0.0426, 0.1921, 0.7971], ["O", 0.6235, 0.0813, 0.7415], ["O", 0.9816, 0.0179, 0.8543]]}, "definitions": "The barrier for holes is the channel's valence edge less the insulator's, and that for electrons is the insulator's conduction edge less the channel's. By our own rule, the glass's valence edge passes over one filled level for every 20 anions, which in oxides usually puts it 0.2 to 0.7 eV under the highest, and with nitrogen can put it further. Its conduction edge passes over up to as many empty levels that are spread over fewer than ten atoms.", "run_times": ["r²SCAN and HSE06 on the channel's crystal (8 atoms): 8 s on 16 vCPUs (Intel Xeon).", "melt, quench and vibrations of the glass with PET-MAD, 6 runs (101 atoms): 1,568 to 1,692 s each on 4 vCPUs (AMD EPYC).", "r²SCAN relaxation of the glass in the DFT code, 6 runs (101 atoms): 495 to 1,159 s each on 16 vCPUs (AMD EPYC, Intel Xeon).", "levels of the glass in the DFT code, once with HSE06 and twice with dielectric-dependent PBE0, 6 runs (101 atoms): 667 to 1,086 s each on 16 vCPUs (AMD EPYC, Intel Xeon).", "melt and quench of the insulator on the channel with PET-MAD, 10 runs (277 atoms): 819 to 1,585 s each on 16 vCPUs (AMD EPYC, Intel Xeon).", "r²SCAN relaxation of the stack in the DFT code, 10 runs (373 atoms): 244 to 989 s each on 16 vCPUs (AMD EPYC, Intel Xeon)."]}